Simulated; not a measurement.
{"formula": "Ba2MnSi2O7", "space_group": "C2/c", "property": "Bader charges", "method": {"name": "r²SCAN+U (U = 1.7 eV on Mn), with Bader's analysis of the density", "program": "our DFT code", "known_error": "In our tests on over 100 crystals, our DFT code's and VASP's mean charges of an element differed by 0.01 e in the median, and by about 0.3 e at most, in perchlorates, where our DFT code's match a calculation with all the electrons."}, "notes": ["Sites are numbered by element in the order of the structure's list, and are given only where an element's atoms differ by 0.05 e or more.", "A Bader charge is not an oxidation state: in a salt it's usually smaller, and in an alloy it also counts how the atoms share the space.", "Our own script averages the atoms' charges, and gives any maximum of the density on a bond between two like atoms of a non-metal or metalloid to those atoms.", "The remaining notes are on the crystal's structure and ground state.", "In our tests on oxides of divalent Mn or Ni, the gap in r²SCAN with a U was mostly too narrow, by up to 1.8 eV.", "r²SCAN+U can choose the wrong magnetic order, or give one to a crystal that really has none."], "caution": "The crystal's structure or ground state is in some doubt; see the notes after the results.", "values": {"mean_charges_e": {"Ba": 1.65, "Mn": 1.5, "Si": 3.3, "O": -1.63}, "charges_of_unlike_sites_e": {"O1": -1.71, "O2": -1.61, "O3": -1.63, "O4": -1.61}, "mean_basin_volumes_Å3": {"Ba": 25.1, "Mn": 12.0, "Si": 2.9, "O": 16.6}}, "structure": {"cell": {"a": 8.539, "b": 10.72, "c": 8.626, "beta": 111.48}, "sites": [["Ba", "8f", 0.2255, 0.0419, 0.4739], ["Mn", "4e", 0, 0.7387, 0.25], ["Si", "8f", 0.113, 0.2848, 0.1398], ["O", "4e", 0, 0.3339, 0.25], ["O", "8f", 0.0269, 0.3558, 0.962], ["O", "8f", 0.1113, 0.1348, 0.1329], ["O", "8f", 0.2026, 0.153, 0.7633]], "relaxed_in": "r²SCAN+U (U = 1.7 eV on Mn)", "starting_structure": "a calculated one from the Open Quantum Materials Database"}, "ground_state": {"method": "r²SCAN+U", "program": "our DFT code", "energy_above_hull_meV_per_atom": 7, "magnetic_order": "antiferromagnetic"}, "notes_on_the_results": {"notes": ["The remaining notes are on the crystal's structure and ground state.", "The crystal lies 7 meV per atom above another structure of this formula, one from OQMD in space group P-42_1m."]}, "run_times": {"this_property": ["Our DFT code, r²SCAN+U single point with Bader charges (24 atoms, 120 k-points, spin-polarised): 74 s on 16 vCPUs (AMD EPYC)."]}}